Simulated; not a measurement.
{"material": "ZrO2 with Sc on 6.25% of the cation sites and compensating vacancies on 1.56% of the O sites, as a (111) film at +3% biaxial strain", "series": ["Fluorite oxides with 2 Sc on cation sites and 1 anion vacancy, in a cell of 32 formula units, as a (111) film at +3% strain: the host changes", "ZrO2 with 2 X on cation sites and 1 anion vacancy, in a cell of 32 formula units, as a (111) film at +3% strain: the element X changes", "ZrO2 with 2 Sc on cation sites and 1 anion vacancy, in a cell of 32 formula units, as a (111) film: the strain changes"], "method": "Plane-wave PAW DFT in our DFT code, with static nuclei, in a neutral periodic cell of 32 formula units, Zr30Sc2O63. Structures were searched with the learned potential PET-MAD, which also proposed the steps, and relaxed on r²SCAN+rVV10's forces at the k-point (¼, ¼, ¼). Values in r²SCAN, PBEsol and LDA are each relaxed again in that functional, on its own lattice, and HSE06's are single points on the r²SCAN+rVV10 structures. Energies, gaps and charges are taken on four k-points that include Γ, after a search for lower electronic states, which also tries spin in the main method, and in the others if the gap is narrow. A gap is between the last filled and the first empty level there, a defect's included. The smooth cutoff is centred at 570 eV, or 510 eV in HSE06. The film is a bulk cell with no surfaces, whose plane is held at this strain from the same composition's stress-free polar phase (positive is tensile). It can stretch and shear out of that plane. The polar phase's long axis is a, its polar and spacer layers alternate along b, and its polar axis is c. Space groups are those of the pure oxides. The starting state was tested for a plateau by relaxing its atoms further, towards 0.001 eV/Å, and then its cell if they moved, and any fall of over 0.5 meV per formula unit was kept. The reversed states and any minimum on a route weren't tested so. The cations are in one fixed quasi-random arrangement. Coordinations are Hoppe's effective ones, with their weighted bond lengths. The dopants' and vacancies' sites aren't searched again in the reversed state, so it can differ in energy. Uniform reversal is a climbing elastic band on which the rows of anions along c are held in step, as is the ions' net shift along a and b. The atoms are otherwise free. A barrier is its top over the starting state. That top wasn't tested for a second unstable direction, so a lower way may lie beside it. The polarisation is half the charge that a reversal moves along c, by Berry phases. Those phases, and the images' and the reversed state's energies, are at (¼, ¼, ¼). The steepest slope is the field along c at which the band's own path would run downhill throughout. Nothing is relaxed in a field, so it only estimates the intrinsic coercive field. Real films switch by nuclei and moving walls, at lower fields. The free path holds no atoms, and its barrier depends on the cell's size. It was searched with PET-MAD, on which its way between the saddles rests. The other methods have only the saddle that is highest in the main one.", "known_errors": ["The checks against measurements give mean differences, for r²SCAN+rVV10 unless another method is named. Our marks were set beforehand. A value's is in brackets, and changes between compositions or stresses have to be within 50% of their size, with 80% going the right way.", "The polarisation by the tetragonal route, against spontaneous ones inferred from Y-doped HfO2 films: 12% off on 3 values (mark 20%). This met our marks.", "That polarisation, against √3 times the remanent one of (111) HfO2 films with Ce, Y or Zr: 2.1 times as large on 5 values (mark 20%); the changes are 46% off; 2 of 2 go the right way. This missed our marks. A remanent value counts only the part of a film that is polar and switches.", "The steepest slope of a uniform reversal's energy against its polarisation, on the route where it's least, against the coercive fields along c of (111) HfO2 films with Ce, Y or Zr: 7.7 times as large on 5 values (mark 50%). This missed our marks. Films switch by nuclei and moving walls.", "Barriers have no measured values. Other dopants weren't checked, nor the effects of vacancies or strain.", "VASP's r²SCAN+rVV10 differs by 4% on 22 barriers (of 74 meV per formula unit on average).", "In undoped crystals, on 24 barriers (of 106 meV per formula unit on average), the differences from the RPA are 5% for r²SCAN+rVV10, 7% for r²SCAN, 5% for PBEsol, 9% for LDA and 12% for HSE06.", "The free path is searched twice, the second time harder, and the lower sound one is kept. ", "Our DFT code warns that the Berry phases' mesh is coarse, but 2×2×4 k-points changed 15 polarisations by 0.3% at most.", "Another quasi-random arrangement of the dopants changed 48 uniform barriers by 11% on average, and 37 meV per formula unit at most."], "doubts": ["Some of these results are doubtful; see the notes after them."], "starting_state": {"r²SCAN+rVV10": {"a_b_c_A": [5.322, 5.12, 5.141], "angles_deg": [92.2, 92.2, 92.1], "volume_per_cation_site_A3": 34.94, "by_element": {"Sc": {"coordination": 5.8, "bond_A": 2.134, "bader_charge_e": 2.12}, "Zr": {"coordination": 6.4, "bond_A": 2.147, "bader_charge_e": 2.69}, "O": {"coordination": 3.3, "bond_A": 2.149, "bader_charge_e": -1.35}}, "mean_anion_shifts_from_fluorite_A": {"tetragonal_along_a": 0.358, "polar_along_c": 0.207, "antipolar_along_c": 0.212}, "mean_stress_in_the_plane_GPa": 7.2}, "gap_eV": {"r²SCAN+rVV10": 3.94, "HSE06": 5.07}}, "uniform_reversal": {"by the tetragonal structure": {"motion": "The threefold oxygens go back through their fluorite sites, and the same layers end polar.", "barrier_meV_per_formula_unit": {"r²SCAN+rVV10": 17.3, "r²SCAN": 15.7, "PBEsol": 17.1, "LDA": 19.3, "HSE06": 17.4}, "polarisation_uC_per_cm2": {"r²SCAN+rVV10": 37.8, "r²SCAN": 34.1, "PBEsol": 38.8, "LDA": 41.6}, "steepest_slope_as_a_field_there_and_back_MV_per_cm": {"r²SCAN+rVV10": [9.7, 6.1], "r²SCAN": [6.0, 2.2], "PBEsol": [5.2, 3.0], "LDA": [9.3, 7.3]}, "reversed_state's_energy_meV_per_formula_unit": {"r²SCAN+rVV10": 10.1, "r²SCAN": 11.1, "PBEsol": 10.0, "LDA": 10.0}, "r²SCAN+rVV10": {"tetragonal_minimum": "a distorted one, in which only 34% of the Hf and Zr that could have eight bonds keep them", "note": "A structure on the way lies below both polar states, so they're only metastable against it.", "polarisation_normal_to_the_film_uC_per_cm2": 21.2, "anions'_mean_travel_against_the_cations_A": 0.429, "effective_charge_of_an_anion_over_that_travel_e": -1.95, "images": {"charge_switched_uC_per_cm2": [0.0, 7.5, 17.5, 24.1, 30.5, 35.4, 38.4, 41.5, 50.0, 60.0, 64.4, 69.9, 75.6], "energy_meV_per_formula_unit": [0.0, 3.4, 6.3, 5.6, 2.1, -3.5, -6.7, -0.7, 12.1, 17.2, 16.2, 12.8, 10.1], "largest_force_left_eV_per_A": 0.06}}, "top": {"r²SCAN+rVV10": {"a_b_c_A": [5.297, 5.146, 5.12], "angles_deg": [92.2, 92.7, 92.1], "volume_per_cation_site_A3": 34.81, "by_element": {"Sc": {"coordination": 5.9, "bond_A": 2.139, "bader_charge_e": 2.12}, "Zr": {"coordination": 6.1, "bond_A": 2.137, "bader_charge_e": 2.69}, "O": {"coordination": 3.2, "bond_A": 2.14, "bader_charge_e": -1.35}}, "mean_anion_shifts_from_fluorite_A": {"tetragonal_along_a": 0.334, "polar_along_c": -0.13, "antipolar_along_c": -0.133}, "mean_stress_in_the_plane_GPa": 5.8}, "gap_eV": {"r²SCAN+rVV10": 4.13, "HSE06": 5.25}}}, "with the layers changing roles": {"motion": "The spacer layers turn polar as the polar ones turn into spacers. Halfway is the Pbcn structure, or the tetragonal one where the antipolar shift vanishes.", "no_band_to_a_reversed_state": "In r²SCAN+rVV10 the reversed state relaxed to a structure nearer to the tetragonal phase. It ended 0.29 Å rms from the pure tetragonal phase, with 0 atoms over 0.7 Å from its sites, and 38% of the way to the polar phase."}, "across the cation planes": {"motion": "The threefold oxygens go on through a plane of cations, by the Pbcm structure. That moves charge the opposite way to the other two routes.", "barrier_meV_per_formula_unit": {"r²SCAN+rVV10": 159.6, "r²SCAN": 170.8, "PBEsol": 157.7, "LDA": 160.8, "HSE06": 187.5}, "polarisation_uC_per_cm2": {"r²SCAN+rVV10": 75.7, "r²SCAN": 79.3, "PBEsol": 75.4, "LDA": 74.5}, "steepest_slope_as_a_field_there_and_back_MV_per_cm": {"r²SCAN+rVV10": [15.8, 16.2], "r²SCAN": [16.1, 16.4], "PBEsol": [16.0, 16.4], "LDA": [17.2, 17.6]}, "reversed_state's_energy_meV_per_formula_unit": {"r²SCAN+rVV10": -4.5, "r²SCAN": -4.5, "PBEsol": -5.0, "LDA": -4.9}, "r²SCAN+rVV10": {"polarisation_normal_to_the_film_uC_per_cm2": 42.4, "anions'_mean_travel_against_the_cations_A": 0.834, "effective_charge_of_an_anion_over_that_travel_e": -2.01, "images": {"charge_switched_uC_per_cm2": [0.0, 10.1, 22.5, 37.6, 55.2, 75.0, 95.4, 113.4, 128.9, 141.7, 151.4], "energy_meV_per_formula_unit": [0.0, 7.0, 34.8, 84.5, 137.1, 159.3, 139.2, 90.8, 37.0, 3.4, -4.5], "largest_force_left_eV_per_A": 0.06}}, "top": {"r²SCAN+rVV10": {"a_b_c_A": [5.354, 5.069, 5.111], "angles_deg": [93.2, 92.2, 92.3], "volume_per_cation_site_A3": 34.57, "by_element": {"Sc": {"coordination": 5.3, "bond_A": 2.101, "bader_charge_e": 2.1}, "Zr": {"coordination": 6.0, "bond_A": 2.139, "bader_charge_e": 2.67}, "O": {"coordination": 3.0, "bond_A": 2.126, "bader_charge_e": -1.34}}, "mean_anion_shifts_from_fluorite_A": {"tetragonal_along_a": 0.333, "polar_along_c": 0.615, "antipolar_along_c": 0.617}, "mean_stress_in_the_plane_GPa": 9.5}, "gap_eV": {"r²SCAN+rVV10": 3.73, "HSE06": 4.8}}}}, "easiest_uniform_route": {"r²SCAN+rVV10": "by the tetragonal structure", "r²SCAN": "by the tetragonal structure", "PBEsol": "by the tetragonal structure", "LDA": "by the tetragonal structure", "HSE06": "by the tetragonal structure"}, "lowest_free_path_found": {"search": "PET-MAD relaxed 8 paths, towards 2 reversed states. The one that was kept, by its r²SCAN+rVV10 top, began as the route by the tetragonal structure, taken as a moving front. It has 2 high summits in PET-MAD, of which r²SCAN+rVV10 refined 1.", "barrier_meV_per_formula_unit": {"r²SCAN+rVV10": 12.2, "r²SCAN": 12.5, "PBEsol": 12.5, "LDA": 12.0, "HSE06": 13.6}, "note": "Its rows of oxygen are in step at its top, as at a saddle of uniform reversal, though a single atom can lead the motion there. That top is lower than the bands above found.", "r²SCAN+rVV10": {"barrier_eV_per_cell": 0.39, "rows_of_oxygen_at_the_top": {"under a fifth of the way": 0, "on their way": 3, "over four fifths of the way": 5}}, "top": {"r²SCAN+rVV10": {"a_b_c_A": [5.306, 5.133, 5.123], "angles_deg": [92.3, 92.6, 92.1], "volume_per_cation_site_A3": 34.79, "by_element": {"Sc": {"coordination": 6.1, "bond_A": 2.159, "bader_charge_e": 2.13}, "Zr": {"coordination": 6.2, "bond_A": 2.14, "bader_charge_e": 2.69}, "O": {"coordination": 3.2, "bond_A": 2.144, "bader_charge_e": -1.35}}, "mean_anion_shifts_from_fluorite_A": {"tetragonal_along_a": 0.339, "polar_along_c": -0.164, "antipolar_along_c": -0.154}, "mean_stress_in_the_plane_GPa": 6.2}, "gap_eV": {"r²SCAN+rVV10": 4.08, "HSE06": 5.19}}}, "changes": {"from": "ZrO2 with Sc on 6.25% of the cation sites and compensating vacancies on 1.56% of the O sites, as a (111) film at 0% biaxial strain", "the barrier to uniform reversal by the tetragonal structure, in meV per formula unit": {"r²SCAN+rVV10": -13.0, "r²SCAN": -14.8, "PBEsol": -13.1, "HSE06": -13.5, "methods_agree_on_the_sign": "yes"}, "the barrier to uniform reversal across the cation planes, in meV per formula unit": {"r²SCAN+rVV10": 24.5, "r²SCAN": 26.0, "PBEsol": 20.5, "LDA": 23.1, "HSE06": 23.7, "methods_agree_on_the_sign": "yes"}, "the barrier on the lowest free path found, in meV per formula unit": {"r²SCAN+rVV10": -16.0, "r²SCAN": -16.3, "PBEsol": -15.6, "LDA": -11.5, "HSE06": -15.5, "methods_agree_on_the_sign": "yes"}, "the polarisation that reverses by the tetragonal structure, in μC/cm²": {"r²SCAN+rVV10": -11.8, "r²SCAN": -13.7, "PBEsol": -11.5, "LDA": -10.3, "methods_agree_on_the_sign": "yes"}, "the polarisation that reverses across the cation planes, in μC/cm²": {"r²SCAN+rVV10": 9.4, "r²SCAN": 11.7, "PBEsol": 9.2, "LDA": 8.1, "methods_agree_on_the_sign": "yes"}}, "r²SCAN+rVV10_structure_at_the_top_by_the_tetragonal_structure": {"cell_A": [[10.591, -0.138, -0.256], [-0.245, 10.286, -0.256], [-0.245, -0.138, 10.237]], "fractional_positions": {"Sc": "0.9862 0.0061 0.0376; 0.2458 0.5073 0.2867", "Zr": "0.9935 0.0048 0.5316; 0.0169 0.2464 0.2783; 0.0027 0.2547 0.7795; 0.9934 0.5060 0.0354; 0.9924 0.5027 0.5289; 0.0159 0.7523 0.2728; 0.0072 0.7535 0.7822; 0.2567 0.9934 0.2662; 0.2579 0.9829 0.7566; 0.2254 0.2242 0.0136; 0.2392 0.2354 0.5265; 0.2549 0.4914 0.7679; 0.2381 0.7322 0.0237; 0.2405 0.7314 0.5255; 0.4823 0.0095 0.0197; 0.4918 0.0075 0.5205; 0.5121 0.2466 0.2765; 0.5075 0.2575 0.7672; 0.5043 0.5124 0.0111; 0.4930 0.5069 0.5157; 0.5110 0.7452 0.2637; 0.5156 0.7553 0.7586; 0.7590 0.0054 0.2693; 0.7618 0.0018 0.7657; 0.7337 0.2410 0.0223; 0.7437 0.2400 0.5230; 0.7567 0.4994 0.2683; 0.7591 0.5053 0.7687; 0.7412 0.7499 0.0199; 0.7457 0.7422 0.5146", "O": "0.1401 0.1161 0.1557; 0.1019 0.1125 0.4025; 0.1445 0.1159 0.6548; 0.0847 0.1252 0.9085; 0.1052 0.3650 0.1318; 0.1685 0.3565 0.3864; 0.0904 0.3617 0.6321; 0.1643 0.3592 0.8791; 0.1445 0.6195 0.1553; 0.1016 0.6149 0.4021; 0.1464 0.6133 0.6539; 0.0941 0.6186 0.9061; 0.0890 0.8606 0.1259; 0.1791 0.8527 0.3724; 0.0945 0.8615 0.6262; 0.1765 0.8475 0.8681; 0.3854 0.1499 0.1410; 0.3540 0.1307 0.3986; 0.3939 0.1272 0.6485; 0.3339 0.1118 0.8991; 0.4140 0.3935 0.3538; 0.3459 0.3809 0.6297; 0.4066 0.3739 0.8907; 0.3932 0.6066 0.1450; 0.3563 0.6372 0.4001; 0.3955 0.6259 0.6452; 0.3496 0.6230 0.8982; 0.3350 0.8918 0.1123; 0.4284 0.8978 0.3536; 0.3466 0.8833 0.6106; 0.4242 0.8909 0.8572; 0.6371 0.1121 0.1430; 0.6064 0.1122 0.3929; 0.6447 0.1175 0.6435; 0.5875 0.1259 0.8942; 0.5747 0.3627 0.1261; 0.6707 0.3561 0.3740; 0.5884 0.3619 0.6206; 0.6618 0.3710 0.8777; 0.6497 0.6176 0.1385; 0.6015 0.6119 0.3862; 0.6483 0.6169 0.6360; 0.6009 0.6209 0.8832; 0.5763 0.8510 0.1039; 0.6761 0.8486 0.3561; 0.5914 0.8594 0.6080; 0.6739 0.8597 0.8623; 0.8862 0.1424 0.1481; 0.8561 0.1316 0.3997; 0.8941 0.1333 0.6458; 0.8389 0.1467 0.8887; 0.8340 0.3945 0.1171; 0.9189 0.3895 0.3690; 0.8405 0.3883 0.6252; 0.9166 0.4012 0.8721; 0.8956 0.6352 0.1492; 0.8529 0.6262 0.3998; 0.8975 0.6327 0.6482; 0.8501 0.6409 0.8959; 0.8356 0.8935 0.1258; 0.9223 0.8885 0.3764; 0.8426 0.8884 0.6232; 0.9209 0.8997 0.8728"}}, "notes_on_the_results": {"doubts": ["The cell that is listed as the polar phase is strongly distorted, and lies 27% of the way to the tetragonal phase. The other energies count from it.", "The free path reaches the same state as the route by the tetragonal structure over a lower top whose rows are also in step, so that band's barrier may be only an upper bound. The rest of the free path needn't be uniform, though."]}, "run_times": ["tighter r²SCAN+rVV10 relaxations of the phases in our DFT code, 6 runs (95 atoms): 67 to 212 s each on 8 vCPUs (Intel Xeon).", "one route's r²SCAN+rVV10 relaxations and elastic bands in our DFT code, with starts and steps from PET-MAD, 4 runs (95 atoms): 358 to 3,038 s each on 8 vCPUs (AMD EPYC, Intel Xeon).", "a search for paths with PET-MAD, and its r²SCAN+rVV10 saddles in our DFT code, 2 runs (95 atoms): 968 to 1,230 s each on 16 vCPUs (AMD EPYC, Intel Xeon).", "r²SCAN+rVV10 single points in our DFT code, with a search for lower electronic states and Bader charges (95 atoms): 1,318 s on 8 vCPUs (AMD EPYC 9755).", "the phases, bands and saddle relaxed again in r²SCAN, in our DFT code, with steps from PET-MAD (95 atoms): 1,985 s on 8 vCPUs (AMD EPYC).", "tighter r²SCAN relaxations of the phases in our DFT code (95 atoms): 880 s on 8 vCPUs (Intel Xeon).", "r²SCAN single points in our DFT code, with a search for lower electronic states (95 atoms): 1,439 s on 8 vCPUs (Intel Xeon).", "the phases, bands and saddle relaxed again in PBEsol, in our DFT code, with steps from PET-MAD (95 atoms): 1,355 s on 8 vCPUs (Intel Xeon).", "tighter PBEsol relaxations of the phases in our DFT code (95 atoms): 454 s on 8 vCPUs (Intel Xeon).", "PBEsol single points in our DFT code, with a search for lower electronic states (95 atoms): 115 s on 8 vCPUs (AMD EPYC).", "the phases, bands and saddle relaxed again in LDA, in our DFT code, with steps from PET-MAD (95 atoms): 1,332 s on 8 vCPUs (Intel Xeon).", "tighter LDA relaxations of the phases in our DFT code (95 atoms): 263 s on 8 vCPUs (Intel Xeon).", "LDA single points in our DFT code, with a search for lower electronic states (95 atoms): 175 s on 8 vCPUs (AMD EPYC).", "HSE06 single points in our DFT code, with a search for lower electronic states (95 atoms): 3,649 s on 16 vCPUs (Intel Xeon).", "r²SCAN+rVV10 single points in our DFT code, with a search for lower electronic states and Berry phases (95 atoms): 2,546 s on 8 vCPUs (Intel Xeon).", "r²SCAN single points in our DFT code, with a search for lower electronic states and Berry phases (95 atoms): 2,296 s on 8 vCPUs (Intel Xeon).", "PBEsol single points in our DFT code, with a search for lower electronic states and Berry phases (95 atoms): 218 s on 8 vCPUs (AMD EPYC).", "LDA single points in our DFT code, with a search for lower electronic states and Berry phases (95 atoms): 491 s on 8 vCPUs (AMD EPYC)."]}